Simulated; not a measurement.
{"formula": "Ca6Mg5Al", "space_group": "Immm", "property": "Bader charges", "method": {"name": "r²SCAN, with Bader's analysis of the density", "program": "our DFT code", "known_error": "In our tests on over 100 crystals, our DFT code's and VASP's mean charges of an element differed by 0.01 e in the median, and by about 0.3 e at most, in perchlorates, where our DFT code's match a calculation with all the electrons."}, "notes": ["Sites are numbered by element in the order of the structure's list, and are given only where an element's atoms differ by 0.05 e or more.", "A Bader charge is not an oxidation state: in a salt it's usually smaller, and in an alloy it also counts how the atoms share the space.", "Our own script averages the atoms' charges, and gives any maximum of the density on a bond between two like atoms of a non-metal or metalloid to those atoms.", "Electrons between the atoms, as in an electride, count as an atom's unless the density has a maximum there."], "values": {"mean_charges_e": {"Ca": 1.22, "Mg": -1.03, "Al": -2.16}, "charges_of_unlike_sites_e": {"Mg1": -0.96, "Mg2": -1.11, "Mg3": -0.98}, "mean_basin_volumes_Å3": {"Ca": 17.7, "Mg": 41.0, "Al": 50.8}}, "structure": {"cell": {"a": 5.534, "b": 7.861, "c": 16.649}, "sites": [["Ca", "4g", 0, 0.2631, 0], ["Ca", "8l", 0, 0.2431, 0.3387], ["Mg", "2b", 0, 0.5, 0.5], ["Mg", "4i", 0, 0, 0.1662], ["Mg", "4j", 0.5, 0, 0.3259], ["Al", "2c", 0.5, 0.5, 0]], "relaxed_in": "r²SCAN", "starting_structure": "a calculated one from the Alexandria database"}, "ground_state": {"method": "r²SCAN", "program": "our DFT code", "energy_above_hull_meV_per_atom": 32, "magnetic_order": "none"}, "run_times": {"this_property": ["Our DFT code, r²SCAN single point with Bader charges (12 atoms, 243 k-points): 11 s on 16 vCPUs (AMD EPYC)."]}}